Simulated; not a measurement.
{"material": "amorphous Sc₀.₆Ge₀.₄O₁.₂₄N₀.₃₁ on 4H-SiC", "family": "amorphous insulators on GaN and silicon carbide", "design": {"channel": "4H-SiC", "host": "Sc", "guest": "Ge", "share": 0.4, "nitrogen": 0.2}, "what": "one periodic stack of amorphous Sc₀.₆Ge₀.₄O₁.₂₄N₀.₃₁ and 4H-SiC(0001), with two interfaces", "formula": "Sc25C120Ge17H24N15O61Si120", "method": "Quenched from the melt with the learned potential PET-MAD, and partly relaxed in r²SCAN with the channel's inner planes held. The barriers use this stack's line-up, HSE06 edges for the channel, and dielectric-dependent PBE0 edges for the vibrating glass. The channel is two mirrored halves, whose backs are capped with hydrogen and face each other across a gap.", "check_against_measurements": {"summary": "Barriers for holes were compared with 18 photoemission values from three groups, mostly of simple oxides on GaN. A change of insulator within one group's values was 0.63 eV off, against 1.03 eV for predicting no change, but among the metal oxides alone it was hardly better than predicting no change. Barriers for electrons failed the same check (1.6 eV off, no better than no change), and oxynitrides, the interface's own dipole and the other properties are unchecked.", "properties": {"barrier for holes": {"bar": "missed, with an error in a change of 0.63 eV, where 0.5 was allowed and predicting no change gives 1.03", "least_change_taken_as_resolved": "0.65 eV"}}, "failed": {"barrier for electrons": "an error in a change of 1.63 eV, against a bar of 0.50 and 1.60 for predicting no change"}}, "known_limit": "Against 12 measured cases on GaN and SiC, ten of this method's conduction edges were within about 0.8 eV, as often high as low. MgO's was about 3 eV too low, and that of an oxide of Al and Ti 1.5 eV too high. So a change in the barrier for electrons between insulators was no better than predicting none.", "caveats": ["By our own rule, a cell is partly crystallised if its cations' strongest Bragg peak is over half a perfect crystal's. Glassy ones have 0.15 to 0.4 of it, and some lie between.", "The hybrid's gaps of these glasses can miss those of real films by about 2 eV either way. Silica's is 9.9 eV against a measured 8.9 (Afanas'ev and Stesmans, 2000), and MgO's barriers on GaN are 2.3 eV for holes and 0.1 for electrons, against a measured 1.2 and 2.8 (Supardan and colleagues, 2019)."], "quench_ps": 13.8, "partly_crystallised": false, "strongest_bragg_peak_of_the_cations": 0.184, "barriers_ev": {"electrons": 0.726, "holes": 0.859}, "r2scan_gap_at_one_k_point_ev": 0.029, "largest_force_left_ev_angstrom": 0.057, "structure_from_learned_potential": {"lattice_angstrom": [[9.228, 5.328, 0.0], [-9.228, 5.328, 0.0], [0.0, 0.0, 45.15]], "sites_fractional": [["Si", 0.0016, 0.5029, 0.6103], ["Si", 0.1729, 0.8395, 0.6075], ["Si", 0.0019, 0.0068, 0.6072], ["Si", 0.1679, 0.3376, 0.6059], ["Si", 0.3387, 0.6733, 0.607], ["Si", 0.3346, 0.1721, 0.606], ["Si", 0.5007, 0.5046, 0.6073], ["Si", 0.6731, 0.8412, 0.6075], ["Si", 0.5039, 0.008, 0.6072], ["Si", 0.6691, 0.3422, 0.6068], ["Si", 0.8351, 0.6694, 0.6068], ["Si", 0.8337, 0.1706, 0.6068], ["C", 0.1701, 0.6716, 0.5942], ["C", 0.3364, 0.005, 0.5928], ["C", 0.1685, 0.1699, 0.5922], ["C", 0.3364, 0.5056, 0.5928], ["C", 0.505, 0.8406, 0.5933], ["C", 0.5009, 0.3384, 0.5928], ["C", 0.6688, 0.6709, 0.5933], ["C", 0.8365, 0.0057, 0.5923], ["C", 0.6691, 0.1741, 0.5933], ["C", 0.836, 0.505, 0.593], ["C", 0.003, 0.8371, 0.5941], ["C", 0.0002, 0.3362, 0.5931], ["Si", 0.1669, 0.6672, 0.5521], ["Si", 0.3337, 0.0004, 0.5512], ["Si", 0.1666, 0.1669, 0.551], ["Si", 0.334, 0.5011, 0.5513], ["Si", 0.5009, 0.8347, 0.5516], ["Si", 0.5001, 0.3344, 0.5512], ["Si", 0.6669, 0.6672, 0.5515], ["Si", 0.834, 0.0011, 0.5512], ["Si", 0.6672, 0.1681, 0.5514], ["Si", 0.8341, 0.5008, 0.5516], ["Si", 0.0003, 0.8336, 0.5517], ["Si", 0.9996, 0.3338, 0.5517], ["C", 0.1667, 0.5, 0.5374], ["C", 0.3333, 0.8333, 0.5374], ["C", 0.1667, 1.0, 0.5374], ["C", 0.3333, 0.3333, 0.5374], ["C", 0.5, 0.6667, 0.5374], ["C", 0.5, 0.1667, 0.5374], ["C", 0.6667, 0.5, 0.5374], ["C", 0.8333, 0.8333, 0.5374], ["C", 0.6667, 1.0, 0.5374], ["C", 0.8333, 0.3333, 0.5374], ["C", 0.0, 0.6667, 0.5374], ["C", 0.0, 0.1667, 0.5374], ["Si", 0.1667, 0.5, 0.4954], ["Si", 0.3333, 0.8333, 0.4954], ["Si", 0.1667, 1.0, 0.4954], ["Si", 0.3333, 0.3333, 0.4954], ["Si", 0.5, 0.6667, 0.4954], ["Si", 0.5, 0.1667, 0.4954], ["Si", 0.6667, 0.5, 0.4954], ["Si", 0.8333, 0.8333, 0.4954], ["Si", 0.6667, 1.0, 0.4954], ["Si", 0.8333, 0.3333, 0.4954], ["Si", 0.0, 0.6667, 0.4954], ["Si", 0.0, 0.1667, 0.4954], ["C", 0.1667, 0.6667, 0.4815], ["C", 0.3333, 0.0, 0.4815], ["C", 0.1667, 0.1667, 0.4815], ["C", 0.3333, 0.5, 0.4815], ["C", 0.5, 0.8333, 0.4815], ["C", 0.5, 0.3333, 0.4815], ["C", 0.6667, 0.6667, 0.4815], ["C", 0.8333, 0.0, 0.4815], ["C", 0.6667, 0.1667, 0.4815], ["C", 0.8333, 0.5, 0.4815], ["C", 0.0, 0.8333, 0.4815], ["C", 0.0, 0.3333, 0.4815], ["Si", 0.1667, 0.6667, 0.4397], ["Si", 0.3333, 0.0, 0.4397], ["Si", 0.1667, 0.1667, 0.4397], ["Si", 0.3333, 0.5, 0.4397], ["Si", 0.5, 0.8333, 0.4397], ["Si", 0.5, 0.3333, 0.4397], ["Si", 0.6667, 0.6667, 0.4397], ["Si", 0.8333, 0.0, 0.4397], ["Si", 0.6667, 0.1667, 0.4397], ["Si", 0.8333, 0.5, 0.4397], ["Si", 0.0, 0.8333, 0.4397], ["Si", 0.0, 0.3333, 0.4397], ["C", 1.0, 0.5, 0.4258], ["C", 0.1667, 0.8333, 0.4258], ["C", 0.0, 0.0, 0.4258], ["C", 0.1667, 0.3333, 0.4258], ["C", 0.3333, 0.6667, 0.4258], ["C", 0.3333, 0.1667, 0.4258], ["C", 0.5, 0.5, 0.4258], ["C", 0.6667, 0.8333, 0.4258], ["C", 0.5, 1.0, 0.4258], ["C", 0.6667, 0.3333, 0.4258], ["C", 0.8333, 0.6667, 0.4258], ["C", 0.8333, 0.1667, 0.4258], ["Si", 1.0, 0.5, 0.3839], ["Si", 0.1667, 0.8333, 0.3839], ["Si", 0.0, 0.0, 0.3839], ["Si", 0.1667, 0.3333, 0.3839], ["Si", 0.3333, 0.6667, 0.3839], ["Si", 0.3333, 0.1667, 0.3839], ["Si", 0.5, 0.5, 0.3839], ["Si", 0.6667, 0.8333, 0.3839], ["Si", 0.5, 1.0, 0.3839], ["Si", 0.6667, 0.3333, 0.3839], ["Si", 0.8333, 0.6667, 0.3839], ["Si", 0.8333, 0.1667, 0.3839], ["C", 0.1667, 0.6667, 0.3699], ["C", 0.3333, 0.0, 0.3699], ["C", 0.1667, 0.1667, 0.3699], ["C", 0.3333, 0.5, 0.3699], ["C", 0.5, 0.8333, 0.3699], ["C", 0.5, 0.3333, 0.3699], ["C", 0.6667, 0.6667, 0.3699], ["C", 0.8333, 0.0, 0.3699], ["C", 0.6667, 0.1667, 0.3699], ["C", 0.8333, 0.5, 0.3699], ["C", 0.0, 0.8333, 0.3699], ["C", 0.0, 0.3333, 0.3699], ["H", 0.1667, 0.6667, 0.3462], ["H", 0.3333, 0.0, 0.3462], ["H", 0.1667, 0.1667, 0.3462], ["H", 0.3333, 0.5, 0.3462], ["H", 0.5, 0.8333, 0.3462], ["H", 0.5, 0.3333, 0.3462], ["H", 0.6667, 0.6667, 0.3462], ["H", 0.8333, 0.0, 0.3462], ["H", 0.6667, 0.1667, 0.3462], ["H", 0.8333, 0.5, 0.3462], ["H", 0.0, 0.8333, 0.3462], ["H", 0.0, 0.3333, 0.3462], ["Si", 0.0013, 0.5041, 0.9995], ["Si", 0.1655, 0.8357, 0.0003], ["Si", 0.9985, 0.0021, 0.0004], ["Si", 0.1677, 0.3374, 0.9982], ["Si", 0.3346, 0.6709, 0.9989], ["Si", 0.3353, 0.1678, 0.9997], ["Si", 0.4988, 0.4996, 0.9982], ["Si", 0.6663, 0.8343, 0.0008], ["Si", 0.4994, 0.9987, 0.9998], ["Si", 0.6666, 0.3355, 0.0005], ["Si", 0.833, 0.6662, 0.0008], ["Si", 0.8338, 0.1695, 0.0014], ["C", 0.1677, 0.6695, 0.0138], ["C", 0.3337, 0.0011, 0.0139], ["C", 0.1674, 0.1684, 0.0133], ["C", 0.3335, 0.5028, 0.0128], ["C", 0.5002, 0.8342, 0.0143], ["C", 0.4995, 0.3344, 0.0139], ["C", 0.6654, 0.6662, 0.0138], ["C", 0.8332, 0.0013, 0.0147], ["C", 0.6653, 0.1673, 0.014], ["C", 0.8338, 0.5006, 0.0144], ["C", 0.999, 0.8358, 0.0141], ["C", 0.0016, 0.3371, 0.0139], ["Si", 0.167, 0.6669, 0.0555], ["Si", 0.3335, 0.0003, 0.0556], ["Si", 0.1669, 0.1672, 0.0553], ["Si", 0.3332, 0.5004, 0.0549], ["Si", 0.4997, 0.8332, 0.0557], ["Si", 0.4997, 0.3337, 0.0555], ["Si", 0.6659, 0.6661, 0.0555], ["Si", 0.8335, 0.0001, 0.0561], ["Si", 0.6662, 0.1667, 0.0557], ["Si", 0.8335, 0.4999, 0.0558], ["Si", 0.9999, 0.834, 0.0558], ["Si", 0.0008, 0.3345, 0.0555], ["C", 0.1667, 0.5, 0.0696], ["C", 0.3333, 0.8333, 0.0696], ["C", 0.1667, 1.0, 0.0696], ["C", 0.3333, 0.3333, 0.0696], ["C", 0.5, 0.6667, 0.0696], ["C", 0.5, 0.1667, 0.0696], ["C", 0.6667, 0.5, 0.0696], ["C", 0.8333, 0.8333, 0.0696], ["C", 0.6667, 1.0, 0.0696], ["C", 0.8333, 0.3333, 0.0696], ["C", 0.0, 0.6667, 0.0696], ["C", 0.0, 0.1667, 0.0696], ["Si", 0.1667, 0.5, 0.1115], ["Si", 0.3333, 0.8333, 0.1115], ["Si", 0.1667, 1.0, 0.1115], ["Si", 0.3333, 0.3333, 0.1115], ["Si", 0.5, 0.6667, 0.1115], ["Si", 0.5, 0.1667, 0.1115], ["Si", 0.6667, 0.5, 0.1115], ["Si", 0.8333, 0.8333, 0.1115], ["Si", 0.6667, 1.0, 0.1115], ["Si", 0.8333, 0.3333, 0.1115], ["Si", 0.0, 0.6667, 0.1115], ["Si", 0.0, 0.1667, 0.1115], ["C", 0.1667, 0.6667, 0.1255], ["C", 0.3333, 0.0, 0.1255], ["C", 0.1667, 0.1667, 0.1255], ["C", 0.3333, 0.5, 0.1255], ["C", 0.5, 0.8333, 0.1255], ["C", 0.5, 0.3333, 0.1255], ["C", 0.6667, 0.6667, 0.1255], ["C", 0.8333, 0.0, 0.1255], ["C", 0.6667, 0.1667, 0.1255], ["C", 0.8333, 0.5, 0.1255], ["C", 0.0, 0.8333, 0.1255], ["C", 0.0, 0.3333, 0.1255], ["Si", 0.1667, 0.6667, 0.1673], ["Si", 0.3333, 0.0, 0.1673], ["Si", 0.1667, 0.1667, 0.1673], ["Si", 0.3333, 0.5, 0.1673], ["Si", 0.5, 0.8333, 0.1673], ["Si", 0.5, 0.3333, 0.1673], ["Si", 0.6667, 0.6667, 0.1673], ["Si", 0.8333, 0.0, 0.1673], ["Si", 0.6667, 0.1667, 0.1673], ["Si", 0.8333, 0.5, 0.1673], ["Si", 0.0, 0.8333, 0.1673], ["Si", 0.0, 0.3333, 0.1673], ["C", 1.0, 0.5, 0.1811], ["C", 0.1667, 0.8333, 0.1811], ["C", 0.0, 0.0, 0.1811], ["C", 0.1667, 0.3333, 0.1811], ["C", 0.3333, 0.6667, 0.1811], ["C", 0.3333, 0.1667, 0.1811], ["C", 0.5, 0.5, 0.1811], ["C", 0.6667, 0.8333, 0.1811], ["C", 0.5, 1.0, 0.1811], ["C", 0.6667, 0.3333, 0.1811], ["C", 0.8333, 0.6667, 0.1811], ["C", 0.8333, 0.1667, 0.1811], ["Si", 1.0, 0.5, 0.2231], ["Si", 0.1667, 0.8333, 0.2231], ["Si", 0.0, 0.0, 0.2231], ["Si", 0.1667, 0.3333, 0.2231], ["Si", 0.3333, 0.6667, 0.2231], ["Si", 0.3333, 0.1667, 0.2231], ["Si", 0.5, 0.5, 0.2231], ["Si", 0.6667, 0.8333, 0.2231], ["Si", 0.5, 1.0, 0.2231], ["Si", 0.6667, 0.3333, 0.2231], ["Si", 0.8333, 0.6667, 0.2231], ["Si", 0.8333, 0.1667, 0.2231], ["C", 0.1667, 0.6667, 0.237], ["C", 0.3333, 0.0, 0.237], ["C", 0.1667, 0.1667, 0.237], ["C", 0.3333, 0.5, 0.237], ["C", 0.5, 0.8333, 0.237], ["C", 0.5, 0.3333, 0.237], ["C", 0.6667, 0.6667, 0.237], ["C", 0.8333, 0.0, 0.237], ["C", 0.6667, 0.1667, 0.237], ["C", 0.8333, 0.5, 0.237], ["C", 0.0, 0.8333, 0.237], ["C", 0.0, 0.3333, 0.237], ["H", 0.1667, 0.6667, 0.2607], ["H", 0.3333, 0.0, 0.2607], ["H", 0.1667, 0.1667, 0.2607], ["H", 0.3333, 0.5, 0.2607], ["H", 0.5, 0.8333, 0.2607], ["H", 0.5, 0.3333, 0.2607], ["H", 0.6667, 0.6667, 0.2607], ["H", 0.8333, 0.0, 0.2607], ["H", 0.6667, 0.1667, 0.2607], ["H", 0.8333, 0.5, 0.2607], ["H", 0.0, 0.8333, 0.2607], ["H", 0.0, 0.3333, 0.2607], ["Ge", 0.7578, 0.1505, 0.8961], ["Sc", 0.6121, 0.6085, 0.8828], ["O", 0.6673, 0.8347, 0.9647], ["Sc", 0.8804, 0.1095, 0.7287], ["O", 0.7632, 0.2742, 0.6939], ["O", 0.4044, 0.4733, 0.896], ["N", 0.8772, 0.7222, 0.742], ["N", 0.1333, 0.8407, 0.8536], ["Sc", 0.0068, 0.4078, 0.6821], ["Sc", 0.1265, 0.3124, 0.7715], ["O", 0.358, 0.6821, 0.643], ["O", 0.5149, 0.6582, 0.6982], ["O", 0.3198, 0.2875, 0.7076], ["N", 0.6879, 0.5061, 0.7015], ["O", 0.0868, 0.6598, 0.774], ["O", 0.4778, 0.1027, 0.6949], ["Ge", 0.9972, 0.1821, 0.9469], ["O", 0.8099, 0.1481, 0.6433], ["O", 0.7463, 0.2946, 0.9125], ["O", 0.6105, 0.3954, 0.8601], ["Ge", 0.6334, 0.0963, 0.8307], ["O", 0.5842, 0.0146, 0.9089], ["N", 0.5879, 0.9355, 0.8079], ["Sc", 0.3516, 0.3486, 0.932], ["Sc", 0.1763, 0.6899, 0.9353], ["O", 0.0685, 0.8738, 0.7975], ["O", 0.3327, 0.7091, 0.9025], ["O", 0.6685, 0.3373, 0.9643], ["O", 0.078, 0.1281, 0.7485], ["N", 0.0202, 0.0919, 0.8514], ["Sc", 0.3741, 0.4811, 0.7251], ["O", 0.5502, 0.5968, 0.7528], ["Sc", 0.8345, 0.3244, 0.7801], ["O", 0.3294, 0.1702, 0.6428], ["Sc", 0.2459, 0.1056, 0.7324], ["Ge", 0.836, 0.0002, 0.6656], ["O", 0.6423, 0.7737, 0.909], ["N", 0.3325, 0.367, 0.7874], ["O", 0.7276, 0.9146, 0.7507], ["N", 0.997, 0.4964, 0.6465], ["O", 0.0199, 0.5769, 0.712], ["Ge", 0.8519, 0.5598, 0.7237], ["O", 0.9778, 0.2761, 0.8059], ["O", 0.1602, 0.841, 0.9642], ["O", 0.6722, 0.1307, 0.7539], ["O", 0.2365, 0.5113, 0.7502], ["Sc", 0.7028, 0.7437, 0.7243], ["O", 0.8417, 0.1695, 0.9655], ["Ge", 0.3452, 0.0323, 0.664], ["O", 0.7689, 0.4195, 0.7511], ["Sc", 0.322, 0.8621, 0.8729], ["O", 0.8345, 0.6631, 0.9648], ["O", 0.1789, 0.3391, 0.6412], ["O", 0.8282, 0.6646, 0.6443], ["O", 0.99, 0.0058, 0.9629], ["Sc", 0.2214, 0.6858, 0.7405], ["O", 0.3395, 0.6892, 0.9627], ["O", 0.6168, 0.4961, 0.8034], ["Sc", 0.5508, 0.1664, 0.9354], ["Sc", 0.9657, 0.728, 0.884], ["Sc", 0.5171, 0.8262, 0.933], ["O", 0.004, 0.5214, 0.9634], ["O", 0.4926, 0.0663, 0.8568], ["Sc", 0.003, 0.8505, 0.6701], ["O", 0.3424, 0.1644, 0.963], ["O", 0.4375, 0.1981, 0.755], ["O", 0.9521, 0.296, 0.749], ["N", 0.417, 0.1974, 0.9064], ["N", 0.9009, 0.1259, 0.9114], ["N", 0.9983, 0.0111, 0.6451], ["O", 0.8592, 0.8827, 0.6936], ["O", 0.1956, 0.8931, 0.7404], ["O", 0.6892, 0.8528, 0.6432], ["O", 0.7683, 0.6145, 0.9109], ["Ge", 0.4054, 0.5827, 0.6664], ["O", 0.1568, 0.1684, 0.9155], ["Ge", 0.6464, 0.1177, 0.6727], ["Sc", 0.1794, 0.2122, 0.6724], ["O", 0.0067, 0.5957, 0.9076], ["Ge", 0.4598, 0.2182, 0.8681], ["Ge", 0.6682, 0.5063, 0.6624], ["O", 0.2314, 0.8762, 0.9109], ["Sc", 0.461, 0.2781, 0.7954], ["N", 0.5069, 0.5088, 0.6462], ["Ge", 0.041, 0.7982, 0.7621], ["Sc", 0.6071, 0.257, 0.7263], ["Sc", 0.1951, 0.0088, 0.9333], ["Ge", 0.0111, 0.0729, 0.8904], ["O", 0.6453, 0.2367, 0.8081], ["N", 0.499, 0.0257, 0.645], ["N", 0.1642, 0.3299, 0.9603], ["Sc", 0.7967, 0.7908, 0.9363], ["O", 0.4227, 0.8231, 0.7535], ["O", 0.9764, 0.9015, 0.9063], ["N", 0.2946, 0.7109, 0.8365], ["O", 0.1864, 0.865, 0.6443], ["O", 0.3474, 0.1809, 0.8357], ["Sc", 0.3007, 0.5564, 0.8716], ["Ge", 0.9801, 0.2396, 0.8437], ["Sc", 0.8327, 0.4925, 0.935], ["O", 0.5128, 0.6688, 0.8516], ["O", 0.9842, 0.1781, 0.6888], ["Ge", 0.4761, 0.5536, 0.7888], ["O", 0.6608, 0.3556, 0.6431], ["N", 0.7881, 0.1665, 0.8562], ["Sc", 0.1387, 0.0072, 0.8318], ["O", 0.5004, 0.9944, 0.9636], ["O", 0.4898, 0.4879, 0.9625], ["O", 0.8919, 0.5086, 0.8197], ["O", 0.1053, 0.3933, 0.8626], ["O", 0.247, 0.4854, 0.6891], ["Ge", 0.7382, 0.512, 0.8318], ["Sc", 0.1029, 0.6957, 0.8193], ["Ge", 0.5924, 0.9481, 0.7659], ["O", 0.7011, 0.0036, 0.6912], ["O", 0.7986, 0.6688, 0.853], ["O", 0.1958, 0.0145, 0.6881], ["Ge", 0.4639, 0.7406, 0.8202]]}, "structure_after_r2scan": {"lattice_angstrom": [[9.228, 5.328, 0.0], [-9.228, 5.328, 0.0], [0.0, 0.0, 45.15]], "sites_fractional": [["Si", 0.0001, 0.5007, 0.608], ["Si", 0.1701, 0.8364, 0.6072], ["Si", 0.999, 0.0022, 0.6076], ["Si", 0.1667, 0.3334, 0.6065], ["Si", 0.337, 0.6693, 0.6073], ["Si", 0.333, 0.168, 0.6062], ["Si", 0.4982, 0.5007, 0.6071], ["Si", 0.6703, 0.8361, 0.6073], ["Si", 0.5013, 0.0036, 0.6069], ["Si", 0.6664, 0.3377, 0.6066], ["Si", 0.8338, 0.667, 0.6063], ["Si", 0.8296, 0.1644, 0.607], ["C", 0.1685, 0.6686, 0.5941], ["C", 0.334, 0.0014, 0.5927], ["C", 0.1667, 0.1662, 0.5927], ["C", 0.3332, 0.5015, 0.593], ["C", 0.5025, 0.8362, 0.5934], ["C", 0.4988, 0.3345, 0.5928], ["C", 0.6667, 0.6669, 0.5932], ["C", 0.8341, 0.0015, 0.5924], ["C", 0.6675, 0.1707, 0.5933], ["C", 0.834, 0.5016, 0.5926], ["C", 0.0011, 0.8343, 0.5939], ["C", 0.9983, 0.3295, 0.5933], ["Si", 0.167, 0.6671, 0.5518], ["Si", 0.3334, 0.0, 0.5511], ["Si", 0.1665, 0.1665, 0.5512], ["Si", 0.3337, 0.5003, 0.5513], ["Si", 0.5006, 0.8339, 0.5516], ["Si", 0.4996, 0.3336, 0.5512], ["Si", 0.6666, 0.6666, 0.5514], ["Si", 0.8335, 0.0003, 0.5512], ["Si", 0.6669, 0.1674, 0.5514], ["Si", 0.8337, 0.5003, 0.5511], ["Si", 0.0001, 0.8335, 0.5516], ["Si", 0.9993, 0.3335, 0.5512], ["C", 0.1667, 0.5, 0.5374], ["C", 0.3333, 0.8333, 0.5374], ["C", 0.1667, 1.0, 0.5374], ["C", 0.3333, 0.3333, 0.5374], ["C", 0.5, 0.6667, 0.5374], ["C", 0.5, 0.1667, 0.5374], ["C", 0.6667, 0.5, 0.5374], ["C", 0.8333, 0.8333, 0.5374], ["C", 0.6667, 1.0, 0.5374], ["C", 0.8333, 0.3333, 0.5374], ["C", 0.0, 0.6667, 0.5374], ["C", 0.0, 0.1667, 0.5374], ["Si", 0.1667, 0.5, 0.4954], ["Si", 0.3333, 0.8333, 0.4954], ["Si", 0.1667, 1.0, 0.4954], ["Si", 0.3333, 0.3333, 0.4954], ["Si", 0.5, 0.6667, 0.4954], ["Si", 0.5, 0.1667, 0.4954], ["Si", 0.6667, 0.5, 0.4954], ["Si", 0.8333, 0.8333, 0.4954], ["Si", 0.6667, 1.0, 0.4954], ["Si", 0.8333, 0.3333, 0.4954], ["Si", 0.0, 0.6667, 0.4954], ["Si", 0.0, 0.1667, 0.4954], ["C", 0.1667, 0.6667, 0.4815], ["C", 0.3333, 0.0, 0.4815], ["C", 0.1667, 0.1667, 0.4815], ["C", 0.3333, 0.5, 0.4815], ["C", 0.5, 0.8333, 0.4815], ["C", 0.5, 0.3333, 0.4815], ["C", 0.6667, 0.6667, 0.4815], ["C", 0.8333, 0.0, 0.4815], ["C", 0.6667, 0.1667, 0.4815], ["C", 0.8333, 0.5, 0.4815], ["C", 0.0, 0.8333, 0.4815], ["C", 0.0, 0.3333, 0.4815], ["Si", 0.1667, 0.6667, 0.4397], ["Si", 0.3333, 0.0, 0.4397], ["Si", 0.1667, 0.1667, 0.4397], ["Si", 0.3333, 0.5, 0.4397], ["Si", 0.5, 0.8333, 0.4397], ["Si", 0.5, 0.3333, 0.4397], ["Si", 0.6667, 0.6667, 0.4397], ["Si", 0.8333, 0.0, 0.4397], ["Si", 0.6667, 0.1667, 0.4397], ["Si", 0.8333, 0.5, 0.4397], ["Si", 0.0, 0.8333, 0.4397], ["Si", 0.0, 0.3333, 0.4397], ["C", 1.0, 0.5, 0.4258], ["C", 0.1667, 0.8333, 0.4258], ["C", 0.0, 0.0, 0.4258], ["C", 0.1667, 0.3333, 0.4258], ["C", 0.3333, 0.6667, 0.4258], ["C", 0.3333, 0.1667, 0.4258], ["C", 0.5, 0.5, 0.4258], ["C", 0.6667, 0.8333, 0.4258], ["C", 0.5, 1.0, 0.4258], ["C", 0.6667, 0.3333, 0.4258], ["C", 0.8333, 0.6667, 0.4258], ["C", 0.8333, 0.1667, 0.4258], ["Si", 1.0, 0.5, 0.3839], ["Si", 0.1667, 0.8333, 0.3839], ["Si", 0.0, 0.0, 0.3839], ["Si", 0.1667, 0.3333, 0.3839], ["Si", 0.3333, 0.6667, 0.3839], ["Si", 0.3333, 0.1667, 0.3839], ["Si", 0.5, 0.5, 0.3839], ["Si", 0.6667, 0.8333, 0.3839], ["Si", 0.5, 1.0, 0.3839], ["Si", 0.6667, 0.3333, 0.3839], ["Si", 0.8333, 0.6667, 0.3839], ["Si", 0.8333, 0.1667, 0.3839], ["C", 0.1667, 0.6667, 0.3699], ["C", 0.3333, 0.0, 0.3699], ["C", 0.1667, 0.1667, 0.3699], ["C", 0.3333, 0.5, 0.3699], ["C", 0.5, 0.8333, 0.3699], ["C", 0.5, 0.3333, 0.3699], ["C", 0.6667, 0.6667, 0.3699], ["C", 0.8333, 0.0, 0.3699], ["C", 0.6667, 0.1667, 0.3699], ["C", 0.8333, 0.5, 0.3699], ["C", 0.0, 0.8333, 0.3699], ["C", 0.0, 0.3333, 0.3699], ["H", 0.1667, 0.6667, 0.3462], ["H", 0.3333, 0.0, 0.3462], ["H", 0.1667, 0.1667, 0.3462], ["H", 0.3333, 0.5, 0.3462], ["H", 0.5, 0.8333, 0.3462], ["H", 0.5, 0.3333, 0.3462], ["H", 0.6667, 0.6667, 0.3462], ["H", 0.8333, 0.0, 0.3462], ["H", 0.6667, 0.1667, 0.3462], ["H", 0.8333, 0.5, 0.3462], ["H", 0.0, 0.8333, 0.3462], ["H", 0.0, 0.3333, 0.3462], ["Si", 0.0001, 0.5003, 0.9998], ["Si", 0.1654, 0.8322, 0.9999], ["Si", 0.9973, 0.9976, 0.0004], ["Si", 0.1665, 0.3337, 0.998], ["Si", 0.3338, 0.6672, 0.999], ["Si", 0.3339, 0.1638, 0.9994], ["Si", 0.4979, 0.4963, 0.9981], ["Si", 0.6661, 0.8311, 0.0005], ["Si", 0.4987, 0.995, 0.9998], ["Si", 0.6649, 0.331, 0.0003], ["Si", 0.8323, 0.6624, 0.0006], ["Si", 0.8332, 0.1661, 0.001], ["C", 0.1667, 0.6661, 0.0138], ["C", 0.3326, 0.9976, 0.0139], ["C", 0.1661, 0.1644, 0.0132], ["C", 0.3322, 0.499, 0.0128], ["C", 0.4995, 0.8305, 0.0142], ["C", 0.4981, 0.3308, 0.0137], ["C", 0.6645, 0.6628, 0.0136], ["C", 0.832, 0.998, 0.0145], ["C", 0.6647, 0.1637, 0.0138], ["C", 0.8319, 0.4964, 0.0144], ["C", 0.9984, 0.8318, 0.0139], ["C", 0.0002, 0.3334, 0.0139], ["Si", 0.1671, 0.6668, 0.0554], ["Si", 0.3335, 1.0, 0.0555], ["Si", 0.167, 0.1669, 0.0552], ["Si", 0.3332, 0.5, 0.0549], ["Si", 0.5, 0.8329, 0.0556], ["Si", 0.4997, 0.3332, 0.0553], ["Si", 0.666, 0.6657, 0.0553], ["Si", 0.8333, 0.9997, 0.0559], ["Si", 0.6664, 0.1663, 0.0556], ["Si", 0.8333, 0.4994, 0.0557], ["Si", 0.0, 0.8336, 0.0556], ["Si", 0.0009, 0.3341, 0.0555], ["C", 0.1667, 0.5, 0.0696], ["C", 0.3333, 0.8333, 0.0696], ["C", 0.1667, 1.0, 0.0696], ["C", 0.3333, 0.3333, 0.0696], ["C", 0.5, 0.6667, 0.0696], ["C", 0.5, 0.1667, 0.0696], ["C", 0.6667, 0.5, 0.0696], ["C", 0.8333, 0.8333, 0.0696], ["C", 0.6667, 1.0, 0.0696], ["C", 0.8333, 0.3333, 0.0696], ["C", 0.0, 0.6667, 0.0696], ["C", 0.0, 0.1667, 0.0696], ["Si", 0.1667, 0.5, 0.1115], ["Si", 0.3333, 0.8333, 0.1115], ["Si", 0.1667, 1.0, 0.1115], ["Si", 0.3333, 0.3333, 0.1115], ["Si", 0.5, 0.6667, 0.1115], ["Si", 0.5, 0.1667, 0.1115], ["Si", 0.6667, 0.5, 0.1115], ["Si", 0.8333, 0.8333, 0.1115], ["Si", 0.6667, 1.0, 0.1115], ["Si", 0.8333, 0.3333, 0.1115], ["Si", 0.0, 0.6667, 0.1115], ["Si", 0.0, 0.1667, 0.1115], ["C", 0.1667, 0.6667, 0.1255], ["C", 0.3333, 0.0, 0.1255], ["C", 0.1667, 0.1667, 0.1255], ["C", 0.3333, 0.5, 0.1255], ["C", 0.5, 0.8333, 0.1255], ["C", 0.5, 0.3333, 0.1255], ["C", 0.6667, 0.6667, 0.1255], ["C", 0.8333, 0.0, 0.1255], ["C", 0.6667, 0.1667, 0.1255], ["C", 0.8333, 0.5, 0.1255], ["C", 0.0, 0.8333, 0.1255], ["C", 0.0, 0.3333, 0.1255], ["Si", 0.1667, 0.6667, 0.1673], ["Si", 0.3333, 0.0, 0.1673], ["Si", 0.1667, 0.1667, 0.1673], ["Si", 0.3333, 0.5, 0.1673], ["Si", 0.5, 0.8333, 0.1673], ["Si", 0.5, 0.3333, 0.1673], ["Si", 0.6667, 0.6667, 0.1673], ["Si", 0.8333, 0.0, 0.1673], ["Si", 0.6667, 0.1667, 0.1673], ["Si", 0.8333, 0.5, 0.1673], ["Si", 0.0, 0.8333, 0.1673], ["Si", 0.0, 0.3333, 0.1673], ["C", 1.0, 0.5, 0.1811], ["C", 0.1667, 0.8333, 0.1811], ["C", 0.0, 0.0, 0.1811], ["C", 0.1667, 0.3333, 0.1811], ["C", 0.3333, 0.6667, 0.1811], ["C", 0.3333, 0.1667, 0.1811], ["C", 0.5, 0.5, 0.1811], ["C", 0.6667, 0.8333, 0.1811], ["C", 0.5, 1.0, 0.1811], ["C", 0.6667, 0.3333, 0.1811], ["C", 0.8333, 0.6667, 0.1811], ["C", 0.8333, 0.1667, 0.1811], ["Si", 1.0, 0.5, 0.2231], ["Si", 0.1667, 0.8333, 0.2231], ["Si", 0.0, 0.0, 0.2231], ["Si", 0.1667, 0.3333, 0.2231], ["Si", 0.3333, 0.6667, 0.2231], ["Si", 0.3333, 0.1667, 0.2231], ["Si", 0.5, 0.5, 0.2231], ["Si", 0.6667, 0.8333, 0.2231], ["Si", 0.5, 1.0, 0.2231], ["Si", 0.6667, 0.3333, 0.2231], ["Si", 0.8333, 0.6667, 0.2231], ["Si", 0.8333, 0.1667, 0.2231], ["C", 0.1667, 0.6667, 0.237], ["C", 0.3333, 0.0, 0.237], ["C", 0.1667, 0.1667, 0.237], ["C", 0.3333, 0.5, 0.237], ["C", 0.5, 0.8333, 0.237], ["C", 0.5, 0.3333, 0.237], ["C", 0.6667, 0.6667, 0.237], ["C", 0.8333, 0.0, 0.237], ["C", 0.6667, 0.1667, 0.237], ["C", 0.8333, 0.5, 0.237], ["C", 0.0, 0.8333, 0.237], ["C", 0.0, 0.3333, 0.237], ["H", 0.1667, 0.6667, 0.2607], ["H", 0.3333, 0.0, 0.2607], ["H", 0.1667, 0.1667, 0.2607], ["H", 0.3333, 0.5, 0.2607], ["H", 0.5, 0.8333, 0.2607], ["H", 0.5, 0.3333, 0.2607], ["H", 0.6667, 0.6667, 0.2607], ["H", 0.8333, 0.0, 0.2607], ["H", 0.6667, 0.1667, 0.2607], ["H", 0.8333, 0.5, 0.2607], ["H", 0.0, 0.8333, 0.2607], ["H", 0.0, 0.3333, 0.2607], ["Ge", 0.7525, 0.1329, 0.896], ["Sc", 0.6076, 0.5864, 0.8832], ["O", 0.6667, 0.8278, 0.9643], ["Sc", 0.8785, 0.0771, 0.73], ["O", 0.7546, 0.2645, 0.6932], ["O", 0.4006, 0.4509, 0.8966], ["N", 0.8748, 0.695, 0.7415], ["N", 0.1237, 0.8106, 0.8522], ["Sc", 0.9955, 0.3777, 0.6836], ["Sc", 0.1202, 0.285, 0.7717], ["O", 0.3516, 0.6737, 0.6435], ["O", 0.5086, 0.6447, 0.6988], ["O", 0.308, 0.266, 0.7086], ["N", 0.6948, 0.52, 0.6999], ["O", 0.081, 0.6281, 0.773], ["O", 0.4664, 0.082, 0.6954], ["Ge", 0.9951, 0.1695, 0.9465], ["O", 0.8064, 0.1399, 0.6436], ["O", 0.7408, 0.2776, 0.9121], ["O", 0.6022, 0.3624, 0.8597], ["Ge", 0.6273, 0.068, 0.8304], ["O", 0.5794, 0.9968, 0.9091], ["N", 0.5823, 0.9043, 0.8084], ["Sc", 0.3455, 0.333, 0.9336], ["Sc", 0.1695, 0.6728, 0.9354], ["O", 0.0739, 0.8508, 0.7959], ["O", 0.326, 0.6896, 0.9028], ["O", 0.6637, 0.3268, 0.9641], ["O", 0.07, 0.0976, 0.749], ["N", 0.0152, 0.0693, 0.8514], ["Sc", 0.3688, 0.4616, 0.7252], ["O", 0.5434, 0.5716, 0.7532], ["Sc", 0.8332, 0.3063, 0.7808], ["O", 0.3243, 0.1606, 0.6432], ["Sc", 0.2397, 0.0795, 0.7326], ["Ge", 0.8288, 0.9878, 0.6659], ["O", 0.6351, 0.7531, 0.909], ["N", 0.3268, 0.338, 0.7869], ["O", 0.7241, 0.8847, 0.7511], ["N", 0.9924, 0.466, 0.6443], ["O", 0.0067, 0.5421, 0.7104], ["Ge", 0.8402, 0.5302, 0.7229], ["O", 0.972, 0.2519, 0.8058], ["O", 0.1621, 0.8339, 0.9638], ["O", 0.6672, 0.0959, 0.7551], ["O", 0.2274, 0.4827, 0.7502], ["Sc", 0.6988, 0.7147, 0.7243], ["O", 0.8425, 0.1657, 0.965], ["Ge", 0.3385, 0.0196, 0.664], ["O", 0.7548, 0.3859, 0.7494], ["Sc", 0.3118, 0.8355, 0.8727], ["O", 0.8338, 0.6553, 0.9648], ["O", 0.1688, 0.3283, 0.6419], ["O", 0.8302, 0.6574, 0.6436], ["O", 0.9879, 0.9981, 0.963], ["Sc", 0.2183, 0.6587, 0.7395], ["O", 0.3365, 0.6803, 0.9628], ["O", 0.6081, 0.4674, 0.8037], ["Sc", 0.5494, 0.1522, 0.9354], ["Sc", 0.9658, 0.7092, 0.8851], ["Sc", 0.5127, 0.8088, 0.9328], ["O", 0.0011, 0.5121, 0.9638], ["O", 0.4842, 0.0353, 0.856], ["Sc", 0.9939, 0.8378, 0.6712], ["O", 0.3378, 0.1571, 0.9627], ["O", 0.4259, 0.1602, 0.7563], ["O", 0.9439, 0.2667, 0.7491], ["N", 0.4043, 0.1638, 0.906], ["N", 0.8947, 0.1072, 0.9115], ["N", 0.9912, 0.0006, 0.6457], ["O", 0.8557, 0.877, 0.695], ["O", 0.1896, 0.8617, 0.738], ["O", 0.6851, 0.8432, 0.6431], ["O", 0.7662, 0.5991, 0.9112], ["Ge", 0.3995, 0.5741, 0.6671], ["O", 0.1508, 0.1538, 0.9162], ["Ge", 0.6409, 0.1066, 0.6722], ["Sc", 0.1733, 0.1972, 0.6727], ["O", 0.9997, 0.5699, 0.9076], ["Ge", 0.4507, 0.1863, 0.8678], ["Ge", 0.6619, 0.5009, 0.6617], ["O", 0.2041, 0.845, 0.9088], ["Sc", 0.4525, 0.2466, 0.7963], ["N", 0.5013, 0.5028, 0.646], ["Ge", 0.0387, 0.7686, 0.7611], ["Sc", 0.5959, 0.203, 0.73], ["Sc", 0.1941, 0.9938, 0.9321], ["Ge", 0.0068, 0.0562, 0.8906], ["O", 0.6387, 0.2072, 0.8072], ["N", 0.4942, 0.0203, 0.6446], ["N", 0.1612, 0.3211, 0.9601], ["Sc", 0.7931, 0.778, 0.936], ["O", 0.4182, 0.7937, 0.7531], ["O", 0.9719, 0.8855, 0.9062], ["N", 0.2873, 0.6823, 0.8366], ["O", 0.1791, 0.8541, 0.6442], ["O", 0.3363, 0.1474, 0.8356], ["Sc", 0.2936, 0.5311, 0.8728], ["Ge", 0.9735, 0.2158, 0.8439], ["Sc", 0.8282, 0.4767, 0.9354], ["O", 0.504, 0.6387, 0.852], ["O", 0.9802, 0.1688, 0.6898], ["Ge", 0.4715, 0.5238, 0.7894], ["O", 0.6607, 0.3531, 0.6428], ["N", 0.7815, 0.1427, 0.856], ["Sc", 0.1264, 0.9764, 0.8311], ["O", 0.497, 0.9857, 0.9638], ["O", 0.4867, 0.4822, 0.9624], ["O", 0.8811, 0.4786, 0.8178], ["O", 0.0977, 0.3688, 0.8631], ["O", 0.2401, 0.4739, 0.6897], ["Ge", 0.7306, 0.483, 0.8321], ["Sc", 0.0968, 0.6672, 0.8187], ["Ge", 0.5875, 0.9128, 0.767], ["O", 0.694, 0.9925, 0.6909], ["O", 0.7933, 0.6395, 0.8533], ["O", 0.1875, 0.0004, 0.6879], ["Ge", 0.4565, 0.7102, 0.8207]]}, "definitions": "The barrier for holes is the channel's valence edge less the insulator's, and that for electrons is the insulator's conduction edge less the channel's. By our own rule, the glass's valence edge passes over one filled level for every 20 anions, which in oxides usually puts it 0.2 to 0.7 eV under the highest, and with nitrogen can put it further. Its conduction edge passes over up to as many empty levels that are spread over fewer than ten atoms.", "run_times": ["r²SCAN and HSE06 on the channel's crystal (8 atoms): 8 s on 16 vCPUs (Intel Xeon).", "melt, quench and vibrations of the glass with PET-MAD, 6 runs (114 atoms): 2,421 to 2,830 s each on 4 vCPUs (AMD EPYC).", "r²SCAN relaxation of the glass in the DFT code, 6 runs (114 atoms): 245 to 804 s each on 16 vCPUs (AMD EPYC, Intel Xeon).", "levels of the glass in the DFT code, once with HSE06 and twice with dielectric-dependent PBE0, 6 runs (114 atoms): 308 to 1,534 s each on 16 vCPUs (AMD EPYC, Intel Xeon).", "melt and quench of the insulator on the channel with PET-MAD, 10 runs (286 atoms): 560 to 1,545 s each on 16 vCPUs (AMD EPYC, Intel Xeon).", "r²SCAN relaxation of the stack in the DFT code, 10 runs (382 atoms): 212 to 466 s each on 16 vCPUs (AMD EPYC, Intel Xeon)."]}